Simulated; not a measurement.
{"formula": "SnSiSe3", "space_group": "P2_1/c", "property": "point defect", "of": {"defect": "Se on Si's site"}, "method": {"name": "HSE06 supercell at one k-point, with the atoms held where r²SCAN+rVV10 left them after a search in PBEsol, and corrected for its size", "program": "VASP 6.6.1, with our DFT code for the band gap and the permittivities, and pydefect 0.10.1 for the correction", "known_error": "This sort of defect wasn't checked systematically, but donors' levels deeper than 0.1 eV were 0.3 eV from measured ones on average, and anion vacancies' 0.5 eV; it binds localised holes less deeply than our study in r²SCAN, by up to 2 eV in the widest gaps."}, "notes": ["Charges from +2 to −4 were calculated, in a supercell of 60 atoms whose images lie 10.9 Å apart. There, at one mean-value k-point, away from Γ, VASP relaxed 28 defect structures with PBEsol, and then, with r²SCAN+rVV10, the best at each charge that the defect held. A relaxation stops, often at its first step in the second functional, once it is predicted to gain under 4 meV more in the first or 8 meV in the second, and that gain is counted. One that runs out of steps may have up to 50 meV left. The size correction (after Kumagai and Oba) uses a static permittivity of 9 to 29 by axis.", "Only the nearest neighbours are listed, so longer bonds may be left out.", "The remaining notes are on the crystal's structure and ground state.", "The gap in r²SCAN+rVV10 is typically 20 to 30% too narrow, by our tests."], "values": {"host_band_gap_eV": 2.21, "stable_charges": null, "transition_levels": [{"charges": "+2/0", "above_valence_band_eV": null, "below_conduction_band_eV": null}, {"charges": "0/-1", "above_valence_band_eV": null, "below_conduction_band_eV": null}, {"charges": "-1/-2", "above_valence_band_eV": null, "below_conduction_band_eV": null}, {"charges": "-2/-4", "above_valence_band_eV": null, "below_conduction_band_eV": null}]}, "structure": {"cell": {"a": 7.502, "b": 10.893, "c": 7.007, "beta": 105.83}, "sites": [["Sn", "4e", 0.1307, 0.0617, 0.2821], ["Si", "4e", 0.3125, 0.7151, 0.4887], ["Se", "4e", 0.0481, 0.6756, 0.9072], ["Se", "4e", 0.23, 0.5156, 0.4224], ["Se", "4e", 0.5102, 0.7237, 0.8065]], "relaxed_in": "r²SCAN+rVV10", "starting_structure": "a calculated one from the Alexandria database"}, "ground_state": {"method": "r²SCAN+rVV10", "program": "our DFT code", "energy_above_hull_meV_per_atom": 10, "magnetic_order": "none"}, "notes_on_the_results": {"notes": ["VASP then ran HSE06 on seven of the defect's structures and on the perfect cell, with the atoms held. Those are the states that were stable in r²SCAN or might become so, and the hybrid hasn't tested any other charge. The valence-band top is the perfect cell's highest level, moved by r²SCAN's step from its k-point to the true top, and the gap of 2.2 eV is HSE06's by our DFT code. These values leave out spin–orbit coupling, which narrows the ground state's gap by 0.04 eV.", "As the Fermi level rises through the gap, the defect's charge seems to go from +2 to 0, then −1, then −2, then −4. (+2/0) isn't settled: at a charge of +1, its electron might trap itself in so polar a crystal, and no distortion that would trap it was calculated. Whatever that state's energy, the charges +2 and 0 cross 0.50 eV above the valence-band top and 1.71 eV below the conduction-band bottom. The charge of 0 may not be stable at all, since the state at a charge of +1 may lie lower. (0/−1) isn't settled, and came out 1.01 eV above the valence-band top and 1.20 eV below the conduction-band bottom. (−1/−2) isn't settled, and came out 1.01 eV above the valence-band top and 1.20 eV below the conduction-band bottom. (−2/−4) isn't settled, and came out 1.48 eV above the valence-band top and 0.73 eV below the conduction-band bottom. It takes more than one electron at once, but there the charge −3 lies 0.10 eV higher, so near that a negative U isn't shown.", "Counting from the valence-band top, the study from r²SCAN+rVV10's energies, in the same gap, has (+2/0) unsettled at 0.40 eV; (0/−1) unsettled at 0.87 eV; (−1/−2) at 1.09 eV; (−2/−3) at 1.27 eV; (−3/−4) at 1.35 eV. That study's energy at a charge of −1 isn't plain r²SCAN's, whose self-interaction tends to spread a carrier. The trapped hole's energy is taken from its orbital, as calculated in the same structure without that carrier.", "At a charge of +2, it has 3 Se at 2.34 to 2.42 Å, where Si had 4 Se at 2.25 to 2.32 Å (of which 1 Se is now 3.28 Å away), and one Se atom has moved 1.1 Å away from the defect's site. At a charge of 0, it has 4 Se at 2.40 to 2.89 Å, where Si had 4 Se at 2.25 to 2.32 Å. At a charge of −1, with one unpaired electron and 74% of the atoms' spin on two Se, it has 3 Se at 2.37 to 2.85 Å, where Si had 4 Se at 2.25 to 2.32 Å (of which 1 Se is now 2.97 Å away), and lies 0.5 Å off the site. At a charge of −2, it has 3 Se at 2.38 to 2.76 Å, where Si had 4 Se at 2.25 to 2.32 Å (of which 1 Se is now 3.35 Å away), and lies 0.8 Å off the site. At a charge of −4, it has 1 Se at 2.38 Å and 1 Si at 2.54 Å, where Si had 4 Se at 2.25 to 2.32 Å (of which 3 Se are now 2.96 to 3.73 Å away), and lies 1.5 Å off the site, and one Se atom has moved 0.9 Å away from the defect's site.", "With self-interaction taken out, the study in r²SCAN traps a hole 1.09 eV from the valence-band top, at a charge of −1. Methods can differ by half an eV or more on such a carrier, even on one structure."]}, "run_times": {"this_property": ["Our DFT code, r²SCAN single point (20 atoms, 20 k-points): 14 s on 4 vCPUs (AMD EPYC).", "Our DFT code, r²SCAN single point (20 atoms, 90 k-points): 15 s on 16 vCPUs (AMD EPYC).", "Our DFT code, r²SCAN single point with band energies, 6 runs (20 atoms): from 10 s (20 k-points, bands at 15 k-points) to 21 s (20 k-points, bands at 62 k-points) on 16 vCPUs, summing to 86 s.", "Our DFT code, r²SCAN single point with band energies (20 atoms, 20 k-points, bands at 4 k-points): 18 s on 4 vCPUs (AMD EPYC).", "Our DFT code, HSE06 single point with band energies (20 atoms, 20 k-points, bands at 4 k-points): 3.2 min on 32 vCPUs (Intel Xeon).", "Our DFT code, r²SCAN DFPT Γ-point phonons, permittivity and Born charges with their ground state (20 atoms, 36 k-points, further k-points of its own for the field's response): 4.3 min on 16 vCPUs (Intel Xeon).", "pydefect, finite-size charge corrections, 37 runs: 2 to 3 s each on 4 vCPUs, summing to 87 s.", "Its runs, timed or not, include those on the perfect crystal, and the semilocal search for the defect's structures."]}}